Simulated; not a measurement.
{"formula": "WMo2S6", "space_group": "P-6m2", "property": "dielectric response", "method": {"name": "r²SCAN perturbation theory for the field, and r²SCAN+rVV10 finite displacements for the vibrations, at 0 K", "program": "dft", "known_error": "In our tests against measurements, in r²SCAN, electronic permittivities over 5, in transition metals' compounds, were typically 16% too high (12 crystals), and static ones under 20 in those compounds were 13% off (10, mostly measured at room temperature)."}, "notes": ["In our tests on crystals that have gaps under 1.5 eV and no Pb or Bi, the electronic permittivity was up to 40% off.", "The indices and the reflectance, at normal incidence, hold well below the gap and above the vibrations, and the polarisability is by Clausius and Mossotti's relation. A single permittivity is a mean over directions, and the single index and the reflectance follow from the mean electronic permittivity. The principal indices are listed lowest first, and the birefringence is their spread.", "Tensors have x along a and y in the plane of a and b, and a Born tensor is that of the atom at its site's listed position, with a row for each direction of the field. An element's sites are numbered in the structure's order.", "The listed frequencies are harmonic, at Γ and transverse, with each degenerate set given once. Stability away from Γ wasn't calculated.", "The values leave out spin–orbit coupling."], "caution": "Some of these results are doubtful; see the notes after them.", "values": {"static_permittivity": 10.9, "electronic_permittivity": 10.8, "ionic_permittivity": 0.06, "refractive_index": 3.29, "principal_refractive_indices": [2.225, 3.709, 3.709], "birefringence": 1.484, "reflectance_below_the_gap": 0.285, "electronic_polarisability_Å3_per_formula_unit": 30.7, "static_permittivity_tensor": [[13.8, 0, 0], [0, 13.8, 0], [0, 0, 4.96]], "electronic_permittivity_tensor": [[13.8, 0, 0], [0, 13.8, 0], [0, 0, 4.95]], "born_charges_e": [{"site": "W", "mean": -0.38, "tensor": [[-0.42, 0, 0], [0, -0.42, 0], [0, 0, -0.32]]}, {"site": "Mo", "mean": -0.7, "tensor": [[-0.87, 0, 0], [0, -0.87, 0], [0, 0, -0.36]]}, {"site": "S1", "mean": 0.36, "tensor": [[0.43, 0, 0], [0, 0.43, 0], [0, 0, 0.21]]}, {"site": "S2", "mean": 0.35, "tensor": [[0.44, 0, 0], [0, 0.44, 0], [0, 0, 0.17]]}, {"site": "S3", "mean": 0.19, "tensor": [[0.21, 0, 0], [0, 0.21, 0], [0, 0, 0.15]]}], "infrared_active_frequencies_cm-1": [23, 41, 285, 356, 385, 411, 440, 472], "permittivity_that_each_adds": [0.0, 0.0, 0.0, 0.01, 0.05, 0.0, 0.0, 0.0], "other_optical_frequencies_cm-1": [5, 41, 285, 297, 384, 413, 424, 473], "highest_polar_longitudinal_frequency_cm-1": 472}, "structure": {"cell": {"a": 3.171, "c": 19.269}, "sites": [["W", "1a", 0, 0, 0], ["Mo", "2h", "1/3", "2/3", 0.3234], ["S", "2g", 0, 0, 0.2427], ["S", "2g", 0, 0, 0.4042], ["S", "2h", "1/3", "2/3", 0.0811]], "relaxed_in": "r²SCAN+rVV10", "starting_structure": "a calculated one from the Alexandria database"}, "ground_state": {"method": "r²SCAN+rVV10", "program": "dft", "energy_above_hull_meV_per_atom": 8, "magnetic_order": "none"}, "notes_on_the_results": {"notes": ["Of the 0.06 that the ions add to the mean permittivity, 0.05 comes from the vibration at 385 cm⁻¹ (kinetic energy 60% S and 40% Mo) and 0.01 from that at 356 cm⁻¹ (74% S and 26% W). The polar vibrations' mean frequency, weighted by what each adds and taken over inverse squares, is 386 cm⁻¹. That leaves out those under 356 cm⁻¹, which together add under 0.01.", "The lowest optical vibration's kinetic energy is 60% Mo and 40% S, and the highest one's 61% S and 39% Mo.", "The lowest frequency is too near zero to tell whether the crystal would distort, since for such a vibration a real one under 20 cm⁻¹ can't be told from an imaginary one.", "In this method a strain lowers the structure's energy, so it is mechanically unstable, and these values are for it undistorted.", "The remaining notes are on the crystal's structure and ground state.", "At its size, the gap in r²SCAN+rVV10 is typically 20 to 40% too narrow, by our tests, and can be under half the real one."]}, "run_times": {"this_property": ["r²SCAN+rVV10 finite-difference Γ-point phonons with their ground state (9 atoms, 162 k-points): 26 s on 16 vCPUs (AMD EPYC).", "r²SCAN DFPT permittivity and Born charges with their ground state (9 atoms, 162 k-points, further k-points of its own for the field's response): 18 s on 16 vCPUs (AMD EPYC).", "Together these used 12 vCPU-minutes."]}}